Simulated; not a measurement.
{"formula": "ZrPtGe", "space_group": "F-43m", "property": "phonon spectrum", "method": {"name": "harmonic phonons by finite displacements in r²SCAN", "program": "The DFT code for the forces and phonopy 4.13 for the interpolation, with our own scripts for the force constants and sums", "known_error": "In our tests of r²SCAN on insulators without moments, the highest optical frequency at Γ, without any longitudinal shift, was typically 1.3% from the measured one (91 crystals) and the entropy at 298 K 1.2% (62), with nine in ten within about 6 and 4%, but one soft polar mode was 30% too low."}, "notes": ["The force constants are from frozen waves at 8 distinct wavevectors, on a superlattice that is at least 17 Å across.", "The LO–TO splitting is from Born charges and ε∞ found by perturbation theory with r²SCAN.", "The optical frequencies at Γ are without the shift of the longitudinal modes.", "The sums over the modes are given whether or not the crystal survives to each temperature, and leave out anharmonicity and thermal expansion.", "An instability between the calculated wavevectors could be missed, as could a weak one to a uniform strain.", "The Debye temperature is that of a Debye spectrum with the same mean frequency, and can lie far from the usual one, which rests on the sound waves.", "The dispersion's lines are in the reciprocal axes of the conventional cell, and run from Γ up to the wave that doubles the primitive cell. A point with * is interpolated, which is least sure for the lowest branches, and can make a real mode imaginary. At ζ = 0 the longitudinal modes have their shift for that direction.", "The values leave out spin–orbit coupling.", "The remaining notes are on the crystal's structure and ground state.", "In an intermetallic compound, boride, carbide or silicide of a transition metal, the gap in r²SCAN can be too wide as well as too narrow.", "With spin–orbit coupling a gap in r²SCAN is usually too narrow, so it needn't be nearer the real one than the gap without."], "values": {"has_imaginary_modes": false, "highest_frequency_cm-1": 248, "optical_frequencies_at_gamma_cm-1": [174, 174, 174, 211, 211, 211], "highest_longitudinal_frequency_at_gamma_cm-1": 225, "frequencies_at_zone_boundary_cm-1": {"L": [82, 82, 137, 175, 175, 182, 210, 210, 239], "X": [102, 102, 142, 144, 154, 154, 233, 233, 244]}, "dispersion_cm-1": {"(ζ, 0, 0)": {"ζ = 0": [0, 0, 0, 174, 174, 181, 211, 211, 225], "ζ = 1/4*": [36, 36, 61, 173, 173, 180, 216, 216, 224], "ζ = 1/2": [68, 68, 108, 168, 168, 170, 223, 223, 228], "ζ = 3/4*": [92, 92, 134, 153, 159, 159, 230, 230, 238], "ζ = 1": [102, 102, 142, 144, 154, 154, 233, 233, 244]}, "(ζ, ζ, 0)": {"ζ = 0": [0, 0, 0, 174, 174, 181, 211, 211, 225], "ζ = 1/4*": [41, 52, 87, 170, 177, 180, 207, 218, 230], "ζ = 1/2": [76, 94, 127, 155, 175, 183, 208, 222, 240], "ζ = 3/4*": [96, 109, 133, 142, 161, 171, 224, 227, 246], "ζ = 1": [102, 102, 142, 144, 154, 154, 233, 233, 244]}, "(ζ, ζ, ζ)": {"ζ = 0": [0, 0, 0, 174, 174, 181, 211, 211, 225], "ζ = 1/8*": [28, 28, 58, 175, 175, 180, 211, 211, 228], "ζ = 1/4": [54, 54, 104, 176, 176, 178, 211, 211, 235], "ζ = 3/8*": [74, 74, 130, 176, 176, 179, 210, 210, 238], "ζ = 1/2": [82, 82, 137, 175, 175, 182, 210, 210, 239]}}, "density_of_states": {"bin_width_cm-1": 20, "percent_of_modes": [0, 1, 2, 5, 12, 5, 9, 9, 19, 5, 12, 15, 6]}, "mean_frequency_cm-1": 164, "mean_frequency_by_element_cm-1": {"Zr": 197, "Pt": 121, "Ge": 173}, "debye_temperature_of_the_mean_frequency_K": 314, "widest_gap_cm-1": 20, "branch_groups": [{"branches": 6, "range_cm-1": [0, 185], "kinetic_energy_percent": {"Pt": 44, "Ge": 41, "Zr": 14}}, {"branches": 3, "range_cm-1": [205, 248], "kinetic_energy_percent": {"Zr": 71, "Ge": 17, "Pt": 11}}], "zero_point_energy_meV_per_atom": 30.4, "vibrational_free_energy_meV_per_atom": {"50 K": 30, "100 K": 27, "200 K": 8, "298 K": -22, "600 K": -155, "1000 K": -392}, "vibrational_entropy_J_per_K_mol_atoms": {"50 K": 2.9, "100 K": 10.7, "200 K": 24.2, "298 K": 33.3, "600 K": 50.3, "1000 K": 62.9}, "isochoric_heat_capacity_J_per_K_mol_atoms": {"50 K": 6.7, "100 K": 16.0, "200 K": 22.0, "298 K": 23.6, "600 K": 24.6, "1000 K": 24.8}, "isochoric_specific_heat_at_298_K_J_per_g_K": 0.197, "mean_on_site_force_constant_N_per_m": {"Zr": 223, "Pt": 194, "Ge": 134}, "rms_displacement_along_one_axis_at_298_K_Å": {"Zr": 0.062, "Pt": 0.065, "Ge": 0.07}, "rms_displacement_along_one_axis_at_0_K_Å": {"Zr": 0.033, "Pt": 0.029, "Ge": 0.038}}, "structure": {"cell": {"a": 6.17}, "sites": [["Zr", "4a", 0, 0, 0], ["Pt", "4c", 0.25, 0.25, 0.25], ["Ge", "4b", 0.5, 0.5, 0.5]], "relaxed_in": "r²SCAN", "starting_structure": "a calculated one from the Alexandria database"}, "ground_state": {"method": "r²SCAN", "program": "dft", "energy_above_hull_meV_per_atom": 0, "magnetic_order": "none"}, "notes_on_the_results": {"notes": ["The zone's boundary is listed only where a wave doubles the cell. The softest mode there has 76% of its kinetic energy on Pt and 18% on Zr, and moves the atoms mostly across the wavevector. Pt moves furthest."]}, "run_times": {"this_property": ["r²SCAN single point, 8 runs: from 7 s (3 atoms, 8×8×8 k-mesh) to 24 s (6 atoms, 256 k-points) on 4 vCPUs (AMD EPYC), summing to 2.3 min.", "r²SCAN single point, 16 runs (12 atoms, 128 k-points): 11 to 26 s each on 16 vCPUs, summing to 4.1 min.", "r²SCAN DFPT permittivity and Born charges with their ground state (3 atoms, 6×6×6 k-mesh, further k-points of its own for the field's response): 15 s on 4 vCPUs (AMD EPYC).", "phonopy, phonon spectrum and thermal properties from given force constants (3 atoms): 1 s on 4 vCPUs (Intel Xeon).", "phonopy, phonon density of states from given force constants (3 atoms): 2 s on 4 vCPUs (Intel Xeon).", "phonopy, phonon dispersion from given force constants (3 atoms): 2 s on 4 vCPUs (Intel Xeon).", "Together these used 76 vCPU-minutes."]}}